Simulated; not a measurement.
{"formula": "K2Li2PuSe4", "space_group": "C2/m", "property": "orbital make-up of the electronic states", "method": {"name": "r²SCAN+rVV10, with Löwdin's projections of the states", "program": "our DFT code", "known_error": "In our tests on 61 crystals, our DFT code and VASP agreed within 0.05 eV on a centre and 1 point on a share nine times in ten, but another choice of orbitals often changes a share by 10 to 60% of itself, and typically moves a centre by 0.1 eV, or by 0.3 for an early metal's d and 0.7 for a metal's p."}, "notes": ["Our DFT code projects the states on free atoms' orbitals, made orthogonal by Löwdin's method, and our own script averages over energy, so counts and shares are approximate.", "A shell's centre is the mean energy of the middle 80% of its filled states, over all its element's atoms, and its marks are the means around their 10% and 90% points. Its count includes its share of the bonds, so a formally empty shell has one too.", "Energies are from the valence-band top, and states are counted down to −12 eV, or −17 for K 3p, Pu 6d and Se 4p. A shell may have gaps between its marks, so its centre is a mean and needn't be a level. Weight in a distant band can pull a mark far out, and the centre too.", "In reality the 5f states of Pu are much changed by spin–orbit coupling and by correlation, which are left out, so their figures are only a rough guide.", "The shares of the highest filled and the lowest empty state are means over any states that are degenerate with them. Those within 0.3 eV can differ, since a flatter band nearby can outweigh that state.", "The rest of the states lies in shells that aren't named, such as most elements' outer s, or in no orbital, as between the atoms. Most metals' empty p shells aren't projected on, so their neighbours' counts and shares take in part of that weight.", "The d shell of Pu is wide enough to take in part of the neighbours' states, so its weight in the filled states can be too high.", "These states are calculated without spin–orbit coupling, which would split Se 4p.", "The remaining notes are on the crystal's structure and ground state.", "A partly filled 5f shell has several states in r²SCAN, and a calculation can end in one that is up to 0.1 eV per atom above the lowest, with another gap and another ranking of the magnetic orders.", "r²SCAN puts the filled 5f levels of plutonium too high and the empty ones too low, so the real gap may be much wider than r²SCAN's.", "r²SCAN+rVV10 can choose the wrong magnetic order, or give one to a crystal that really has none."], "caution": "The crystal's structure or ground state is in some doubt; see the notes after the results.", "structure": {"cell": {"a": 15.225, "b": 4.224, "c": 7.664, "beta": 110.31}, "sites": [["K", "4i", 0.1374, 0, 0.5627], ["Li", "4i", 0.3179, 0, 0.0113], ["Pu", "2a", 0, 0, 0], ["Se", "4i", 0.1966, 0, 0.178], ["Se", "4i", 0.4844, 0, 0.2371]], "relaxed_in": "r²SCAN+rVV10", "starting_structure": "a calculated one from the Alexandria database"}, "values": {"filled_shells": {"K 3p": {"electrons_per_atom": 6.0, "centre_eV": -13.39, "lower_mark_eV": -13.5, "upper_mark_eV": -13.3}, "Pu 6d": {"electrons_per_atom": 2.4, "centre_eV": null, "lower_mark_eV": null, "upper_mark_eV": -1.3}, "Pu 5f": {"electrons_per_atom": 5.1, "centre_eV": -1.25, "lower_mark_eV": -2.0, "upper_mark_eV": -0.3}, "Se 4p": {"electrons_per_atom": 4.9, "centre_eV": -1.53, "lower_mark_eV": -2.7, "upper_mark_eV": -0.5}}, "shares_within_0.3_eV_of_the_valence_band_top_percent": {"Se 4p": 51, "Pu 5f": 46, "Pu 6d": 1, "the rest": 2}, "shares_within_0.3_eV_of_the_conduction_band_bottom_percent": {"Pu 5f": 80, "Se 4p": 17, "Pu 6d": 1, "the rest": 2}, "shares_of_the_highest_filled_state_percent": {"Se 4p": 50, "Pu 5f": 48, "the rest": 2}, "shares_of_the_lowest_empty_state_percent": {"Pu 5f": 88, "Se 4p": 10, "the rest": 2}}, "ground_state": {"method": "r²SCAN+rVV10", "program": "our DFT code", "energy_above_hull_meV_per_atom": null, "magnetic_order": "antiferromagnetic"}, "notes_on_the_results": {"notes": ["Part of Pu 6d lies far down, among the s bands, which pull its lower mark down to −11.7 eV, and can pull its centre too, which comes out at −3.74 eV, so neither is given as a value.", "The highest energy at which K 3p holds most of the states is −13.28 eV, and the next band begins 1.00 eV above that.", "The remaining notes are on the crystal's structure and ground state.", "The ground state's moments on plutonium are the spins alone, without the orbital moments that spin–orbit coupling brings. The real moments on plutonium, and their order, may be quite different, or they may vanish.", "The gap can differ in other magnetic orders that lie close in energy.", "The f electrons can settle in several states here, and a plain start needn't reach the lowest. So after a first relaxation and search of the magnetic orders, our DFT code searched for it, on coarse settings and with no symmetry imposed. The r²SCAN+rVV10 structure and order were then found again, starting from that search's orbitals. A lower state may still exist, as in a larger cell. The crystal isn't compared with competing phases, since their orbitals weren't searched in that way. The ground state wasn't run with spin–orbit coupling."]}, "run_times": {"this_property": ["Our DFT code, r²SCAN+rVV10 single point with density of states (18 atoms, 7×7×7 k-mesh, 14×14×14 k-mesh for the density of states, spin-polarised): 15 min on 16 vCPUs (Intel Xeon)."]}}